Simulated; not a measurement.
{"subject": "Diffusion of Mg in place of Si, with one Si vacancy, along the Σ5 (310)[001] symmetric tilt boundary of NiSi2 (fluorite)", "series": ["Vacancies, alone or with a guest, diffusing along the Σ5 (310)[001] symmetric tilt boundary of NiSi2 (fluorite), in which the moving element changes", "Diffusion of Mg in place of Si, with one Si vacancy, along grain boundaries of NiSi2 (fluorite), in which the boundary changes"], "method": "Plane-wave PAW r²SCAN, at a cutoff of 480 eV, with no spin–orbit coupling, zero-point energy, tunnelling or entropy. The periodic cell has 168 sites and one defect, 10.1 Å from its images. Its size is fixed, as are the atoms at its second boundary, 12.3 Å away. The perfect crystal's cell has 96 sites, and meshes that are about as dense. A learned potential proposed the defect's forms and the hops between them, some of several atoms at once, within about 4.5 Å of the boundary. An optimiser of ours then relaxed on r²SCAN's forces the forms that might be lowest, and the forms and saddles of the lowest routes, aiming at 0.03 eV/Å, on 4 k-points and with a Gaussian smearing of 0.25 eV. Those runs had no spin. It passed by those of the host's hops that the potential, corrected by the case's DFT results, put about 0.3 eV or more under their route's top. For some lesser hop it found only a path that stays under the route's top, and no saddle. Hops in which atoms pass from site to site in a ring round the cell, or that take an antisite about half its width from the rest of the defect, were left out. Each relaxed hop was traced from end to end, in steps that move no atom by more than about 1 Å, so a short one may have no points but its ends and its top. No frequencies were calculated. Each energy is a single point on 28 k-points, with a search for lower electronic states, extrapolated from a smearing of 0.15 eV. There the program solves a few k-points and interpolates to the rest, and the search's trials take a coarser mesh. The other methods are such single points on r²SCAN's deciding structures, on 28 k-points, scaled to their own volume of NiSi2: PBEsol (360 eV, lengths × 1.0007) and RPBE (360 eV, lengths × 1.0174). Lengths, charges and moments are r²SCAN's. A route is a chain of hops that carries Mg on without end, at least partly along the named direction, and its migration barrier is its highest point over that defect's lowest form. A guest and its vacancy or extra atom travel together, within about half the cell's width, so routes on which they part are left out. Of the host's atoms only Si was sent from site to site, so forms and routes with antisites weren't sought, though any that turned up count. They could raise or lower the barrier. Each migration barrier counts from the lowest state in its own cell, so where the boundary binds the mover it can have a higher one than the crystal and still carry more.", "known_errors": "In random cases without a gap, a second search, twice as hard and on another potential, changed the easiest direction's value by 0.03 eV on average (2% of the mean value), and by over 0.1 eV in 4 of 32, and the other direction's by 0.02 eV on average (1% of the mean value), and by over 0.1 eV in 3 of 32. In tests, mostly of metals' grain boundaries, a new search in a cell of about twice the area changed the easiest direction's value by 0.15 eV on average (8% of the mean value), and by over 0.1 eV in 7 of 12, and the other direction's by 0.13 eV on average (6% of the mean value), and by over 0.1 eV in 3 of 11. One ordered boundary or interface at 0 K isn't a real one, which is more disordered and has many routes. ", "lab_check": "Too few measurements could be compared to pass or fail our migration barriers in conducting compounds. The mean error of r²SCAN was 1.56 eV for 3 loosely measured activation energies of guests in films of TiN (205% of their size, with all of ours too high). Such measurements disagree widely, and a film may have open gaps between its grains.", "clean_boundary": {"method": "r²SCAN", "crystal": "fluorite", "sigma": 5, "disorientation_deg": 36.87, "energy_J_m2": 0.841, "excess_volume_A": 0.36, "roomiest_hole_radius_A": 2.58, "roomiest_hole_radius_in_the_bulk_A": 2.33, "repeat_in_coincidence_cells": 1, "found_by": "A search of 4,698 trials on interatomic potentials, ranked by the learned PET-MAD, varied the grains' slide, the boundary's number of atoms and its repeat, at the crystal's composition. r²SCAN relaxed the lowest candidates, and this is the lowest of those that ended soundly, or the simplest that ties with it."}, "doubts": ["At the boundary a lone Si vacancy's lowest form has antisites in r²SCAN. Those weren't sought systematically beside the guest, so the pair may be only metastable, and its values don't compare with that vacancy's."], "in_the_perfect_crystal": [{"defect": "Mg in place of Si, with one Si vacancy", "searched": {"PET-MAD": {"starts": 109, "forms": 11, "paths": 28}, "r²SCAN": {"forms": 4, "paths": 2}}, "forms": [{"form": "A", "Mg": {"neighbours_A": {"Ni": [2.45, 2.45, 2.45, 2.46], "Si": [2.69, 2.7, 2.7, 2.7, 2.7, 2.7]}, "next_atom_beyond_those_A": 3.81, "Voronoi_volume_A3": 14.9, "from_the_nearest_Si_site_A": 0.0, "Bader_charge_e": 1.61}, "emptiest_Si_site_before_it_was_emptied": {"neighbours_A": {"Ni": [2.33, 2.33, 2.33, 2.33], "Si": [2.69, 2.69, 2.69, 2.69, 2.69, 2.69]}, "next_atom_beyond_those_A": 3.81, "Voronoi_volume_A3": 14.0}, "nearest_atom_to_that_site_now_A": 2.42, "Mg_to_that_A": 4.66, "over_the_lowest_form_eV": {"r²SCAN": 0.0}}, {"form": "B", "Mg": {"neighbours_A": {"Ni": [2.42, 2.46, 2.46, 2.47], "Si": [2.69, 2.69, 2.69, 2.7, 2.71, 2.71]}, "next_atom_beyond_those_A": 3.8, "Voronoi_volume_A3": 14.9, "from_the_nearest_Si_site_A": 0.02, "Bader_charge_e": 1.61}, "emptiest_Si_site_before_it_was_emptied": {"neighbours_A": {"Ni": [2.33, 2.33, 2.33, 2.33], "Si": [2.69, 2.69, 2.69, 2.69, 2.69, 2.69]}, "next_atom_beyond_those_A": 3.81, "Voronoi_volume_A3": 14.0}, "nearest_atom_to_that_site_now_A": 2.39, "Mg_to_that_A": 3.79, "over_the_lowest_form_eV": {"r²SCAN": 0.12}}, {"form": "C", "Mg": {"neighbours_A": {"Ni": [2.42, 2.42, 2.59, 2.59], "Si": [2.71, 2.71, 2.71, 2.71, 2.95]}, "next_atom_beyond_those_A": 3.53, "Voronoi_volume_A3": 17.1, "from_the_nearest_Si_site_A": 0.3, "Bader_charge_e": 1.6}, "emptiest_Si_site_before_it_was_emptied": {"neighbours_A": {"Ni": [2.33, 2.33, 2.33, 2.33], "Si": [2.69, 2.69, 2.69, 2.69, 2.69, 2.69]}, "next_atom_beyond_those_A": 3.81, "Voronoi_volume_A3": 14.0}, "nearest_atom_to_that_site_now_A": 2.39, "Mg_to_that_A": 2.39, "over_the_lowest_form_eV": {"r²SCAN": 0.19}}], "main_hops": [{"hop": 1, "between_forms": ["C", "C"], "atoms_that_move_A": [["Mg", 2.1]], "Mg_at_the_top": {"neighbours_A": {"Ni": [2.29, 2.29]}, "next_atom_beyond_those_A": 2.97, "Voronoi_volume_A3": 18.4, "Bader_charge_e": 1.61}, "top_over_its_two_ends_eV": {"r²SCAN": [0.35, 0.35]}, "top_over_the_lowest_form_eV": {"r²SCAN": 0.54}}, {"hop": 2, "between_forms": ["B", "C"], "atoms_that_move_A": [["Si", 2.51]], "Si_at_the_top": {"neighbours_A": {"Ni": [2.12, 2.13]}, "next_atom_beyond_those_A": 2.79, "Voronoi_volume_A3": 17.7, "Bader_charge_e": 0.57}, "top_over_its_two_ends_eV": {"r²SCAN": [1.26, 1.19]}, "top_over_the_lowest_form_eV": {"r²SCAN": 1.38}}], "lowest_route_in_any_direction": {"hops_in_a_repeat": 10, "repeat_A": 5.38, "highest_hop": 2, "migration_barrier_eV": {"r²SCAN": 1.38, "PBEsol": 1.25, "RPBE": 1.2}}}], "at_the_boundary": [{"defect": "Mg in place of Si, with one Si vacancy", "searched": {"PET-MAD": {"starts": 655, "forms": 385, "paths": 908}, "r²SCAN": {"forms": 58, "paths": 36, "further_tops_looked_at": 52}}, "forms": [{"form": "A", "Mg": {"height_A": 0.57, "neighbours_A": {"Ni": [2.51, 2.51, 2.82, 2.9], "Si": [2.69, 2.74, 2.78, 2.94, 3.1, 3.11]}, "next_atom_beyond_those_A": 3.38, "Voronoi_volume_A3": 18.6, "from_the_nearest_Si_site_A": 0.39, "Bader_charge_e": 1.61}, "emptiest_Si_site_before_it_was_emptied": {"height_A": 1.16, "neighbours_A": {"Ni": [2.29, 2.35, 2.35], "Si": [2.47, 2.52, 2.66, 2.71]}, "next_atom_beyond_those_A": 2.92, "Voronoi_volume_A3": 16.0}, "nearest_atom_to_that_site_now_A": 2.31, "Mg_to_that_A": 5.28, "host_atoms_well_off_their_sites": 1, "over_the_lowest_form_eV": {"r²SCAN": 0.0}}, {"form": "B", "Mg": {"height_A": 0.9, "neighbours_A": {"Ni": [2.48, 2.53, 2.63, 2.84], "Si": [2.71, 2.74, 2.74, 2.75, 2.8, 2.86, 2.96]}, "next_atom_beyond_those_A": 3.78, "Voronoi_volume_A3": 17.1, "from_the_nearest_Si_site_A": 0.36, "Bader_charge_e": 1.61}, "emptiest_Si_site_before_it_was_emptied": {"height_A": 1.82, "neighbours_A": {"Ni": [2.25, 2.34, 2.35], "Si": [2.48, 2.61, 2.64, 2.67, 2.74, 2.78]}, "next_atom_beyond_those_A": 3.3, "Voronoi_volume_A3": 14.9}, "nearest_atom_to_that_site_now_A": 2.41, "Mg_to_that_A": 6.01, "over_the_lowest_form_eV": {"r²SCAN": 0.0}}, {"form": "C", "Mg": {"height_A": 1.15, "neighbours_A": {"Ni": [2.56, 2.7, 2.78, 3.24], "Si": [2.65, 2.67, 2.83, 2.92, 2.97, 3.21, 3.21]}, "next_atom_beyond_those_A": 3.68, "Voronoi_volume_A3": 19.3, "from_the_nearest_Si_site_A": 0.78, "Bader_charge_e": 1.61}, "emptiest_Si_site_before_it_was_emptied": {"height_A": 0.09, "neighbours_A": {"Ni": [2.19], "Si": [2.37, 2.38, 2.41, 2.48]}, "next_atom_beyond_those_A": 3.05, "Voronoi_volume_A3": 16.1}, "nearest_atom_to_that_site_now_A": 1.65, "Mg_to_that_A": 1.65, "over_the_lowest_form_eV": {"r²SCAN": 0.03}}, {"form": "D", "Mg": {"height_A": 1.39, "neighbours_A": {"Ni": [2.45, 2.58, 2.65], "Si": [2.68, 2.7, 2.74, 2.8, 2.82, 2.96, 3.02]}, "next_atom_beyond_those_A": 3.5, "Voronoi_volume_A3": 17.5, "from_the_nearest_Si_site_A": 0.53, "Bader_charge_e": 1.62}, "emptiest_Si_site_before_it_was_emptied": {"height_A": 1.16, "neighbours_A": {"Ni": [2.29, 2.35, 2.35], "Si": [2.47, 2.52, 2.66, 2.71]}, "next_atom_beyond_those_A": 2.92, "Voronoi_volume_A3": 16.0}, "nearest_atom_to_that_site_now_A": 2.3, "Mg_to_that_A": 4.05, "host_atoms_well_off_their_sites": 2, "over_the_lowest_form_eV": {"r²SCAN": 0.52}}, {"form": "E", "Mg": {"height_A": 0.83, "neighbours_A": {"Ni": [2.49, 2.51, 2.53, 2.76], "Si": [2.7, 2.75, 2.77, 2.81, 2.91]}, "next_atom_beyond_those_A": 3.33, "Voronoi_volume_A3": 18.0, "from_the_nearest_Si_site_A": 0.4, "Bader_charge_e": 1.58}, "emptiest_Si_site_before_it_was_emptied": {"height_A": 1.84, "neighbours_A": {"Ni": [2.33, 2.33, 2.34], "Si": [2.38, 2.61, 2.62, 2.69, 2.78]}, "next_atom_beyond_those_A": 3.02, "Voronoi_volume_A3": 15.1}, "nearest_atom_to_that_site_now_A": 2.36, "Mg_to_that_A": 2.94, "over_the_lowest_form_eV": {"r²SCAN": 0.84}}, {"form": "F", "Mg": {"height_A": 1.41, "neighbours_A": {"Ni": [2.5, 2.56, 2.61], "Si": [2.7, 2.71, 2.72, 2.8, 2.8, 2.96, 3.0]}, "next_atom_beyond_those_A": 3.49, "Voronoi_volume_A3": 17.3, "from_the_nearest_Si_site_A": 0.49, "Bader_charge_e": 1.61}, "emptiest_Si_site_before_it_was_emptied": {"height_A": 0.88, "neighbours_A": {"Ni": [2.35, 2.38, 2.38, 2.45], "Si": [2.37, 2.52, 2.75, 2.89, 3.02]}, "next_atom_beyond_those_A": 3.46, "Voronoi_volume_A3": 14.8}, "nearest_atom_to_that_site_now_A": 2.01, "Mg_to_that_A": 5.73, "host_atoms_well_off_their_sites": 2, "over_the_lowest_form_eV": {"r²SCAN": 0.9}}, {"form": "G", "Mg": {"height_A": 2.29, "neighbours_A": {"Ni": [2.44, 2.49, 2.65, 2.65, 2.93], "Si": [2.69, 2.71, 2.71, 2.73, 2.99]}, "next_atom_beyond_those_A": 3.7, "Voronoi_volume_A3": 16.8, "from_the_nearest_Si_site_A": 0.22, "Bader_charge_e": 1.59}, "emptiest_Si_site_before_it_was_emptied": {"height_A": 0.88, "neighbours_A": {"Ni": [2.35, 2.38, 2.38, 2.45], "Si": [2.37, 2.52, 2.75, 2.89, 3.02]}, "next_atom_beyond_those_A": 3.46, "Voronoi_volume_A3": 14.8}, "nearest_atom_to_that_site_now_A": 1.68, "Mg_to_that_A": 3.33, "host_atoms_well_off_their_sites": 2, "over_the_lowest_form_eV": {"r²SCAN": 1.03}}, {"form": "H", "Mg": {"height_A": 1.67, "neighbours_A": {"Ni": [2.49, 2.51, 2.67], "Si": [2.69, 2.7, 2.77, 2.88, 3.01, 3.08]}, "next_atom_beyond_those_A": 3.44, "Voronoi_volume_A3": 18.8, "from_the_nearest_Si_site_A": 0.36, "Bader_charge_e": 1.59}, "emptiest_Si_site_before_it_was_emptied": {"height_A": 2.48, "neighbours_A": {"Ni": [2.33, 2.41, 2.42, 2.43, 2.46], "Si": [2.62, 2.67, 2.73, 2.78, 2.83]}, "next_atom_beyond_those_A": 3.51, "Voronoi_volume_A3": 14.2}, "nearest_atom_to_that_site_now_A": 2.32, "Mg_to_that_A": 2.4, "host_atoms_well_off_their_sites": 2, "over_the_lowest_form_eV": {"r²SCAN": 1.2}}, {"form": "I", "Mg": {"height_A": 1.54, "neighbours_A": {"Ni": [2.45, 2.56, 2.61], "Si": [2.54, 2.67, 2.68, 2.75, 2.89, 2.91]}, "next_atom_beyond_those_A": 3.65, "Voronoi_volume_A3": 18.4, "from_the_nearest_Si_site_A": 0.3, "Bader_charge_e": 1.59}, "emptiest_Si_site_before_it_was_emptied": {"height_A": 1.1, "neighbours_A": {"Ni": [2.34, 2.35, 2.39, 2.42], "Si": [2.47, 2.53, 2.78, 2.92]}, "next_atom_beyond_those_A": 3.05, "Voronoi_volume_A3": 15.5}, "nearest_atom_to_that_site_now_A": 2.25, "Mg_to_that_A": 2.99, "over_the_lowest_form_eV": {"r²SCAN": 1.3}}, {"form": "J", "Mg": {"height_A": 0.97, "neighbours_A": {"Ni": [2.49, 2.58, 2.66, 2.7], "Si": [2.72, 2.8, 2.89, 2.99, 3.03]}, "next_atom_beyond_those_A": 3.3, "Voronoi_volume_A3": 17.6, "from_the_nearest_Si_site_A": 1.68, "Bader_charge_e": 1.58}, "emptiest_Si_site_before_it_was_emptied": {"height_A": 2.48, "neighbours_A": {"Ni": [2.33, 2.41, 2.42, 2.43, 2.46], "Si": [2.62, 2.67, 2.73, 2.78, 2.83]}, "next_atom_beyond_those_A": 3.51, "Voronoi_volume_A3": 14.2}, "nearest_atom_to_that_site_now_A": 2.24, "Mg_to_that_A": 2.24, "host_atoms_well_off_their_sites": 2, "over_the_lowest_form_eV": {"r²SCAN": 1.31}}, {"form": "K", "Mg": {"height_A": 1.21, "neighbours_A": {"Ni": [2.47, 2.7, 2.74], "Si": [2.67, 2.76, 2.76, 2.8, 2.81]}, "next_atom_beyond_those_A": 3.21, "Voronoi_volume_A3": 19.1, "from_the_nearest_Si_site_A": 0.66, "Bader_charge_e": 1.61}, "emptiest_Si_site_before_it_was_emptied": {"height_A": 1.1, "neighbours_A": {"Ni": [2.34, 2.35, 2.39, 2.42], "Si": [2.47, 2.53, 2.78, 2.92]}, "next_atom_beyond_those_A": 3.05, "Voronoi_volume_A3": 15.5}, "nearest_atom_to_that_site_now_A": 2.08, "Mg_to_that_A": 2.74, "host_atoms_well_off_their_sites": 2, "over_the_lowest_form_eV": {"r²SCAN": 1.38}}], "main_hops": [{"hop": 1, "between_forms": ["E", "K"], "atoms_that_move_A": [["Mg", 2.39], ["Ni", 1.23], ["Si", 0.83], ["Si", 0.83]], "Mg_at_the_top": {"height_A": 0.22, "neighbours_A": {"Ni": [2.39, 2.66, 2.9], "Si": [2.58, 2.95, 3.05, 3.09, 3.1, 3.12, 3.12]}, "next_atom_beyond_those_A": 3.49, "Voronoi_volume_A3": 20.2, "Bader_charge_e": 1.6}, "top_over_its_two_ends_eV": {"r²SCAN": [0.62, 0.07]}, "top_over_the_lowest_form_eV": {"r²SCAN": 1.46}}, {"hop": 2, "between_forms": ["E", "one that isn't listed"], "atoms_that_move_A": [["Si", 2.22], ["Ni", 1.06]], "Si_at_the_top": {"height_A": 0.79, "neighbours_A": {"Si": [2.35, 2.43, 2.91], "Mg": [2.65], "Ni": [2.76, 2.9, 2.96]}, "next_atom_beyond_those_A": 3.24, "Voronoi_volume_A3": 18.9, "Bader_charge_e": -0.15}, "top_over_the_lowest_form_eV": {"r²SCAN": 1.46}}, {"hop": 3, "between_forms": ["D", "I"], "atoms_that_move_A": [["Si", 2.07], ["Ni", 1.1]], "Si_at_the_top": {"height_A": 1.03, "neighbours_A": {"Ni": [2.14, 2.2]}, "next_atom_beyond_those_A": 2.55, "Voronoi_volume_A3": 19.9, "Bader_charge_e": 0.51}, "top_over_its_two_ends_eV": {"r²SCAN": [1.0, 0.22]}, "top_over_the_lowest_form_eV": {"r²SCAN": 1.52}}, {"hop": 4, "between_forms": ["J", "G"], "atoms_that_move_A": [["Mg", 2.06]], "Mg_at_the_top": {"height_A": 1.49, "neighbours_A": {"Ni": [2.39, 2.42, 2.62], "Si": [2.68, 2.72, 2.99]}, "next_atom_beyond_those_A": 3.05, "Voronoi_volume_A3": 18.4, "Bader_charge_e": 1.57}, "top_over_its_two_ends_eV": {"r²SCAN": [0.22, 0.51]}, "top_over_the_lowest_form_eV": {"r²SCAN": 1.54}}, {"hop": 5, "between_forms": ["H", "F"], "atoms_that_move_A": [["Si", 2.48]], "Si_at_the_top": {"height_A": 1.92, "neighbours_A": {"Ni": [2.2, 2.26, 2.48, 2.58], "Si": [2.52, 2.54]}, "next_atom_beyond_those_A": 2.89, "Voronoi_volume_A3": 15.2, "Bader_charge_e": 0.25}, "top_over_its_two_ends_eV": {"r²SCAN": [0.51, 0.81]}, "top_over_the_lowest_form_eV": {"r²SCAN": 1.71}}], "lowest_route_along_[001]": {"hops_in_a_repeat": 15, "repeat_A": {"[001]": 5.39, "[1-30]": 0.0}, "highest_hop": 3, "migration_barrier_eV": {"r²SCAN": 1.52, "PBEsol": 1.45, "RPBE": 1.34}}, "lowest_route_along_[1-30]": {"hops_in_a_repeat": 28, "repeat_A": {"[001]": 0.0, "[1-30]": 8.52}, "highest_hop": 5, "migration_barrier_eV": {"r²SCAN": 1.71, "PBEsol": 1.44, "RPBE": 1.41}}}], "result": {"in the perfect crystal": {"migration_barrier_eV": {"r²SCAN": 1.38, "PBEsol": 1.25, "RPBE": 1.2}}, "along [001]": {"migration_barrier_eV": {"r²SCAN": 1.52, "PBEsol": 1.45, "RPBE": 1.34}}, "along [1-30]": {"migration_barrier_eV": {"r²SCAN": 1.71, "PBEsol": 1.44, "RPBE": 1.41}}, "easiest_top_over_the_lowest_state_in_the_perfect_crystal_eV": {"r²SCAN": 1.64, "PBEsol": 1.41, "RPBE": 1.17}, "easiest_direction_less_the_perfect_crystal_eV": {"r²SCAN": 0.14, "PBEsol": 0.19, "RPBE": 0.15}, "with_the_segregation_energy_counted": {"about": "That difference plus the segregation energy is the change in the activation energy of the flux that this defect carries, while it's dilute and in equilibrium with the perfect crystal. A strongly bound one soon fills its sites, and then gains less. Another defect may carry more."}, "log10_rates": {"about": "The common logarithm of (kT/h) exp(−E/kT), per second, with that migration barrier as E. The prefactor is assumed, and entropies and correlation are left out, so it may be off by a few powers of ten. It's for a defect that is already there.", "at_100_C": {"easiest direction": {"r²SCAN": -7.6, "PBEsol": -6.6, "RPBE": -5.2, "spread": 2.4}, "perfect crystal": {"r²SCAN": -5.7, "PBEsol": -4.0, "RPBE": -3.3, "spread": 2.4}}, "at_400_C": {"easiest direction": {"r²SCAN": 1.8, "PBEsol": 2.4, "RPBE": 3.1, "spread": 1.3}, "perfect crystal": {"r²SCAN": 2.8, "PBEsol": 3.8, "RPBE": 4.2, "spread": 1.4}}}}, "structures": {"of": "Mg in place of Si, with one Si vacancy, at the boundary, relaxed in r²SCAN", "cell_A": [[5.3861, 8.5162, 0.0], [-5.3861, 8.5162, 0.0], [0.0, 0.0, 24.5604]], "boundary_at_z_A": 12.28, "symbols": "Ni Ni Ni Ni Ni Ni Ni Ni Ni Ni Si Si Si Si Si Si Si Si Si Si Si Si Si Si Si Si Ni Ni Ni Ni Ni Ni Ni Ni Ni Ni Ni Ni Ni Ni Ni Ni Ni Ni Ni Ni Ni Ni Ni Ni Ni Ni Ni Ni Ni Ni Ni Ni Ni Ni Ni Ni Ni Ni Ni Ni Ni Ni Ni Ni Ni Ni Si Si Si Si Si Si Si Si Si Si Si Si Si Si Si Si Si Si Si Si Si Si Si Si Si Si Si Si Si Si Si Si Si Si Si Si Si Si Si Si Si Si Si Si Si Si Si Si Si Si Si Si Si Si Si Si Si Si Si Si Si Si Si Si Si Si Si Si Si Si Si Si Si Si Si Si Si Si Si Si Si Si Si Si Si Si Si Si Si Si Si Si Si Si Mg", "lowest_form_A": [[2.83, 5.17, 0.98], [0.07, 2.16, 1.95], [5.24, 6.17, 22.59], [2.83, 0.36, 23.68], [1.24, 7.05, 24.38], [2.83, 13.69, 0.98], [0.07, 10.68, 1.95], [5.24, 14.68, 22.59], [2.83, 8.87, 23.68], [1.24, 15.56, 24.38], [1.49, 0.48, 1.1], [3.96, 0.62, 1.16], [1.39, 1.93, 22.72], [4.0, 2.03, 22.74], [3.91, 4.52, 23.6], [1.41, 4.79, 23.68], [4.14, 7.03, 24.36], [0.13, 2.95, 24.47], [1.49, 9.0, 1.1], [3.96, 9.14, 1.16], [1.39, 10.44, 22.72], [4.0, 10.54, 22.74], [3.91, 13.04, 23.6], [1.41, 13.3, 23.68], [4.14, 15.54, 24.36], [0.13, 11.46, 24.47], [2.8, 8.31, 3.02], [0.12, 5.72, 3.66], [2.82, 3.22, 4.5], [0.16, 0.62, 5.43], [2.86, 6.57, 6.28], [0.13, 4.02, 6.99], [2.87, 1.46, 7.9], [0.15, 7.38, 8.74], [2.8, 4.82, 9.56], [0.16, 2.36, 10.32], [2.68, 8.08, 11.41], [5.1, 1.03, 12.56], [2.38, 3.41, 13.44], [5.14, 6.18, 14.32], [2.56, 0.22, 15.29], [5.25, 2.78, 15.96], [2.53, 5.3, 16.84], [5.22, 7.88, 17.69], [2.6, 1.95, 18.55], [5.28, 4.5, 19.28], [2.56, 7.09, 20.22], [5.33, 1.12, 21.06], [2.6, 3.7, 21.84], [2.81, 16.83, 3.02], [0.12, 14.23, 3.65], [2.81, 11.73, 4.5], [0.15, 9.14, 5.44], [2.82, 15.08, 6.27], [0.14, 12.55, 7.02], [2.89, 9.97, 7.92], [0.16, 15.93, 8.81], [2.86, 13.41, 9.6], [0.37, 10.8, 10.31], [2.93, 16.93, 11.33], [4.18, 9.97, 12.12], [2.64, 11.87, 13.32], [5.24, 14.79, 14.29], [2.49, 8.72, 15.23], [5.23, 11.26, 16.0], [2.56, 13.82, 16.78], [5.25, 16.4, 17.71], [2.57, 10.46, 18.54], [5.26, 13.0, 19.29], [2.55, 15.6, 20.19], [5.33, 9.64, 21.05], [2.6, 12.22, 21.84], [1.46, 6.66, 2.03], [4.11, 6.65, 2.14], [4.12, 4.0, 2.63], [1.49, 4.0, 2.64], [1.45, 1.52, 3.68], [4.17, 1.5, 3.73], [1.46, 7.42, 4.6], [4.2, 7.44, 4.62], [1.49, 4.89, 5.33], [4.17, 4.88, 5.34], [4.17, 2.35, 6.22], [1.51, 2.33, 6.2], [4.22, 8.27, 7.13], [1.51, 8.28, 7.1], [4.2, 5.7, 7.97], [1.48, 5.68, 7.9], [1.5, 3.16, 8.7], [4.24, 3.15, 8.82], [1.54, 0.64, 9.62], [4.28, 0.68, 9.7], [4.11, 6.5, 10.48], [1.46, 6.47, 10.47], [1.54, 3.97, 11.35], [5.65, 5.92, 12.21], [3.86, 7.94, 13.4], [1.24, 7.91, 13.36], [3.88, 1.9, 14.26], [1.18, 1.77, 14.41], [1.17, 4.48, 15.05], [3.8, 4.44, 14.98], [3.87, 7.01, 15.96], [1.18, 7.0, 15.98], [3.93, 1.08, 16.85], [1.2, 1.05, 16.9], [3.91, 3.64, 17.61], [1.21, 3.61, 17.62], [1.22, 6.2, 18.52], [3.89, 6.19, 18.5], [1.22, 0.24, 19.36], [3.94, 0.25, 19.39], [1.24, 2.83, 20.2], [3.96, 2.82, 20.19], [3.93, 5.37, 20.97], [1.23, 5.35, 20.99], [3.96, 7.94, 21.88], [1.3, 7.91, 22.09], [1.46, 15.17, 2.03], [4.11, 15.17, 2.14], [4.12, 12.51, 2.64], [1.49, 12.51, 2.64], [1.44, 10.02, 3.68], [4.17, 10.01, 3.73], [1.45, 15.92, 4.59], [4.19, 15.96, 4.63], [1.48, 13.4, 5.33], [4.15, 13.4, 5.33], [4.17, 10.84, 6.2], [1.51, 10.84, 6.22], [4.18, 16.79, 7.12], [1.5, 16.8, 7.12], [4.2, 14.21, 7.92], [1.47, 14.23, 7.94], [1.56, 11.72, 8.69], [4.19, 11.71, 8.73], [1.55, 9.02, 9.58], [4.17, 9.08, 9.81], [4.14, 15.18, 10.47], [1.64, 15.24, 10.51], [1.52, 12.59, 11.32], [4.04, 12.27, 11.42], [1.81, 10.18, 11.91], [5.35, 14.07, 12.23], [3.74, 16.45, 13.44], [1.35, 18.54, 12.08], [3.93, 10.32, 14.34], [1.11, 10.38, 14.27], [1.24, 13.01, 14.92], [3.88, 13.0, 14.97], [3.89, 15.54, 15.95], [1.18, 15.54, 15.9], [3.88, 9.57, 16.84], [1.18, 9.6, 16.87], [3.89, 12.15, 17.62], [1.23, 12.15, 17.59], [1.23, 14.72, 18.45], [3.89, 14.7, 18.48], [1.23, 8.76, 19.37], [3.93, 8.77, 19.39], [1.24, 11.35, 20.19], [3.95, 11.32, 20.19], [3.92, 13.89, 20.97], [1.23, 13.87, 20.98], [3.95, 16.45, 21.87], [1.3, 16.43, 22.08], [4.19, 3.65, 11.72]], "top_of_the_easiest_route_A": [[2.83, 5.17, 0.98], [0.07, 2.16, 1.95], [5.24, 6.17, 22.59], [2.83, 0.36, 23.68], [1.24, 7.05, 24.38], [2.83, 13.69, 0.98], [0.07, 10.68, 1.95], [5.24, 14.68, 22.59], [2.83, 8.87, 23.68], [1.24, 15.56, 24.38], [1.49, 0.48, 1.1], [3.96, 0.62, 1.16], [1.39, 1.93, 22.72], [4.0, 2.03, 22.74], [3.91, 4.52, 23.6], [1.41, 4.79, 23.68], [4.14, 7.03, 24.36], [0.13, 2.95, 24.47], [1.49, 9.0, 1.1], [3.96, 9.14, 1.16], [1.39, 10.44, 22.72], [4.0, 10.54, 22.74], [3.91, 13.04, 23.6], [1.41, 13.3, 23.68], [4.14, 15.54, 24.36], [0.13, 11.46, 24.47], [2.77, 8.32, 3.02], [0.08, 5.72, 3.64], [2.77, 3.22, 4.51], [0.08, 0.64, 5.42], [2.74, 6.58, 6.27], [0.06, 4.03, 6.98], [2.8, 1.46, 7.92], [-0.04, 7.41, 8.72], [2.7, 4.81, 9.55], [0.14, 2.38, 10.3], [2.42, 8.38, 11.2], [4.14, 1.48, 12.12], [2.52, 3.3, 13.25], [5.47, 6.14, 14.37], [2.62, 0.19, 15.3], [5.32, 2.75, 15.95], [2.63, 5.3, 16.79], [5.33, 7.88, 17.74], [2.65, 1.94, 18.56], [5.32, 4.49, 19.28], [2.6, 7.07, 20.2], [5.36, 1.12, 21.06], [2.62, 3.7, 21.84], [2.77, 16.83, 3.02], [0.06, 14.24, 3.65], [2.76, 11.74, 4.47], [0.08, 9.15, 5.42], [2.74, 15.07, 6.23], [0.07, 12.57, 6.99], [2.77, 10.01, 7.86], [0.1, 15.96, 8.73], [2.78, 13.34, 9.56], [0.09, 10.92, 10.3], [2.58, 16.68, 11.42], [4.12, 10.03, 12.07], [2.7, 11.88, 13.34], [5.32, 14.84, 14.28], [2.66, 8.73, 15.36], [5.34, 11.3, 15.97], [2.68, 13.8, 16.86], [5.3, 16.39, 17.74], [2.64, 10.46, 18.56], [5.34, 12.99, 19.31], [2.6, 15.59, 20.23], [5.35, 9.64, 21.06], [2.62, 12.22, 21.84], [1.43, 6.65, 2.03], [4.08, 6.67, 2.14], [4.09, 4.0, 2.63], [1.46, 4.0, 2.64], [1.41, 1.51, 3.69], [4.12, 1.52, 3.71], [1.39, 7.43, 4.58], [4.13, 7.44, 4.63], [1.43, 4.89, 5.32], [4.09, 4.91, 5.34], [4.11, 2.34, 6.21], [1.44, 2.33, 6.21], [4.11, 8.29, 7.13], [1.4, 8.28, 7.1], [4.1, 5.73, 7.97], [1.37, 5.72, 7.92], [1.42, 3.16, 8.67], [4.1, 3.22, 8.72], [1.42, 0.59, 9.61], [4.05, 0.64, 9.8], [1.46, 4.02, 11.32], [3.97, 3.82, 11.41], [1.23, 1.48, 12.06], [5.58, 5.38, 12.34], [2.25, 8.06, 13.31], [1.37, 6.56, 10.41], [3.96, 1.86, 14.32], [1.26, 1.79, 14.41], [1.31, 4.52, 14.91], [3.93, 4.49, 14.92], [4.03, 7.0, 15.93], [1.28, 7.02, 15.98], [4.0, 1.07, 16.87], [1.27, 1.07, 16.92], [3.98, 3.63, 17.6], [1.3, 3.63, 17.62], [1.3, 6.18, 18.48], [3.95, 6.19, 18.47], [1.29, 0.24, 19.4], [3.98, 0.24, 19.41], [1.29, 2.82, 20.2], [4.0, 2.82, 20.2], [3.95, 5.36, 20.96], [1.27, 5.35, 21.0], [3.97, 7.94, 21.88], [1.31, 7.9, 22.08], [1.42, 15.16, 2.03], [4.08, 15.19, 2.14], [4.09, 12.51, 2.62], [1.46, 12.52, 2.62], [1.41, 10.02, 3.68], [4.13, 10.03, 3.71], [1.38, 15.94, 4.58], [4.14, 15.96, 4.61], [1.42, 13.4, 5.31], [4.1, 13.4, 5.3], [4.09, 10.86, 6.17], [1.43, 10.87, 6.17], [4.08, 16.8, 7.07], [1.43, 16.8, 7.08], [4.09, 14.2, 7.89], [1.4, 14.23, 7.92], [1.41, 11.7, 8.68], [4.13, 11.68, 8.7], [1.31, 9.16, 9.48], [4.06, 9.16, 9.75], [3.98, 15.11, 10.44], [1.38, 15.01, 10.47], [1.6, 12.38, 11.32], [4.05, 12.29, 11.43], [1.13, 10.02, 12.13], [5.31, 14.2, 12.2], [3.94, 16.52, 13.38], [1.41, 16.34, 13.46], [4.03, 10.28, 14.3], [1.38, 10.39, 14.44], [1.41, 12.95, 15.03], [3.99, 13.0, 14.97], [4.0, 15.52, 15.98], [1.31, 15.5, 16.04], [4.03, 9.6, 16.89], [1.26, 9.56, 16.92], [4.0, 12.13, 17.63], [1.29, 12.14, 17.62], [1.3, 14.7, 18.51], [3.97, 14.7, 18.53], [1.28, 8.76, 19.39], [3.98, 8.76, 19.4], [1.28, 11.34, 20.2], [4.0, 11.33, 20.21], [3.96, 13.87, 20.98], [1.25, 13.87, 21.0], [3.98, 16.46, 21.89], [1.31, 16.42, 22.09], [4.04, 6.63, 10.74]]}, "run_times": ["search for forms and paths on the learned potential PET-MAD (167 atoms): 12,188 s on 16 vCPUs (AMD EPYC).", "r²SCAN relaxations of forms, paths and saddles in the DFT code, 26 runs (167 atoms): 12 to 348 s each on one H100.", "force constants on the learned potential PET-MAD, from which DFT's optimiser starts, 22 runs (167 atoms): 55 to 287 s each on 8 vCPUs (AMD EPYC, Intel Xeon).", "search for forms and paths on the learned potential PET-MAD, 13 runs (95 to 167 atoms): 2 to 2,461 s each on 8 vCPUs (AMD EPYC, Intel Xeon).", "r²SCAN single point, with a search for lower electronic states, in the DFT code, 16 runs (167 atoms): 32 to 45 s each on one H100.", "PBEsol stresses of the perfect crystal, for its lattice, in the DFT code (3 atoms): 6 s on 16 vCPUs (AMD EPYC).", "PBEsol single point, with a search for lower electronic states, in the DFT code, 4 runs (167 atoms): 20 to 27 s each on one H100.", "RPBE stresses of the perfect crystal, for its lattice, in the DFT code (3 atoms): 6 s on 16 vCPUs (AMD EPYC).", "RPBE single point, with a search for lower electronic states, in the DFT code, 4 runs (167 atoms): 20 to 23 s each on one H100.", "r²SCAN single point, with a search for lower electronic states, in the DFT code (168 atoms): 42 s on one H200.", "PBEsol single point, with a search for lower electronic states, in the DFT code (168 atoms): 24 s on one H200.", "RPBE single point, with a search for lower electronic states, in the DFT code (168 atoms): 18 s on one H200.", "r²SCAN relaxations of forms, paths and saddles in the DFT code, 5 runs (95 atoms): 194 to 307 s each on 8 vCPUs (AMD EPYC 9755).", "r²SCAN single point, with a search for lower electronic states, in the DFT code, 6 runs (95 to 96 atoms): 488 to 609 s each on 8 vCPUs (AMD EPYC, AMD EPYC 9755).", "PBEsol single point, with a search for lower electronic states, in the DFT code, 3 runs (95 to 96 atoms): 212 to 274 s each on 8 vCPUs (AMD EPYC, AMD EPYC 9755).", "RPBE single point, with a search for lower electronic states, in the DFT code, 3 runs (95 to 96 atoms): 197 to 299 s each on 8 vCPUs (AMD EPYC, AMD EPYC 9755)."]}